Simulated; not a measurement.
{"formula": "RbRhNpS3", "space_group": "P2_1/m", "property": "band gap", "method": {"name": "HSE06, without phonons or spin–orbit coupling", "program": "dft", "known_error": "In our tests HSE06 left no gap in two magnets that are measured to have one of about 1 eV or more."}, "notes": ["The calculation keeps the crystal's symmetry, so it could miss a gap that needs orbitals or charges to order, or atoms to pair.", "Spin–orbit coupling, which is left out, can open a gap in a partly filled 4d or 5d shell.", "The remaining notes are on the crystal's structure and ground state.", "A partly filled 5f shell has several states in r²SCAN, and a calculation can end in one that is up to 0.1 eV per atom above the lowest, with another gap and another ranking of the magnetic orders.", "The ground state's moments on neptunium are the spins alone, without the orbital moments that spin–orbit coupling brings. The real moments on neptunium, and their order, may be quite different, or they may vanish.", "r²SCAN puts the filled 5f levels of neptunium too high and the empty ones too low, which can close a gap.", "r²SCAN+rVV10 can give a metal moments that are too large, or that the real one lacks, and can choose the wrong order."], "structure": {"cell": {"a": 8.873, "b": 4.013, "c": 9.242, "beta": 107.8}, "sites": [["Rb", "2e", 0.2, 0.25, 0.2413], ["Rh", "2e", 0.0814, 0.25, 0.5901], ["Np", "2e", 0.6783, 0.25, 0.155], ["S", "2e", 0.125, 0.25, 0.8609], ["S", "2e", 0.5395, 0.25, 0.8457], ["S", "2e", 0.8091, 0.25, 0.4586]], "relaxed_in": "r²SCAN+rVV10", "starting_structure": "a calculated one from the Alexandria database"}, "values": {"band_gap_eV": 0.0}, "ground_state": {"method": "r²SCAN+rVV10", "program": "dft", "energy_above_hull_meV_per_atom": 93, "band_gap_eV": 0.0, "band_gap_with_spin_orbit_eV": 0.0, "magnetic_order": "antiferromagnetic"}, "run_times": {"this_property": ["HSE06 single point with band energies, 2 runs (24 atoms, 30 k-points, bands at 9 k-points, spin-polarised): 28 to 47 min each on 32 vCPUs (Intel Xeon).", "PBEsol+U single point, 9 runs (24 atoms, 6 k-points, spin-polarised): 46 s to 2.1 min each on 4 vCPUs (Intel Xeon), summing to 12 min.", "PBEsol+U search for the lowest filling of the orbitals (24 atoms, 6 k-points, spin-polarised, light settings): 5.1 min on 4 vCPUs (Intel Xeon).", "HSE06 single point with band energies, with its SCF unconverged, 2 runs (24 atoms, 30 k-points, bands at 9 k-points, spin-polarised): 8.6 to 12 min each on 32 vCPUs (Intel Xeon).", "Together these used 52 vCPU-hours."]}}